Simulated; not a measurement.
{"formula": "Tl2BaWF8", "space_group": "P-1", "property": "effective masses", "method": {"name": "r²SCAN+U without spin–orbit coupling or phonons, as the bare bands' conductivity masses, averaged over each edge's carriers at 300 K", "program": "The DFT code and BoltzTraP2 26.3.1"}, "notes": ["A carrier's mass is the harmonic mean over directions.", "The distance to the next band is the least at one k-point, among the states within 0.1 eV of the edge.", "Spin–orbit coupling on its heavy atoms can change the masses markedly.", "The moments are held in their order, which a real crystal may have lost at 300 K. Another order, even of nearly the same energy, can halve or double a heavy mass.", "Values are capped at 50 mₑ. A heavier mass is only rough, and the interpolation's noise can make it far too light.", "These masses can depend strongly on the U, and with the same U two codes differed by a quarter in one of our tests. Real carriers in such a crystal may hop as small polarons, which are left out.", "The remaining notes are on the crystal's structure and ground state.", "The gap in r²SCAN+U may be too narrow, but a U on Mo or W can also open a gap in a crystal that is really a metal.", "The magnetic orders were compared without spin–orbit coupling, which is strong on W, and can change which is lowest.", "r²SCAN+U can choose the wrong magnetic order, or give one to a crystal that really has none."], "caution": "Some of these results are doubtful; see the notes after them.", "values": {"electron_mass_mₑ": 19, "electron_masses_by_direction_mₑ": {"at 29° from the normal to the bc plane": 11, "at 13° from [1−11]": 20, "at 4° from [011]": "over 50"}, "electron_density_of_states_mass_mₑ": 8.8, "effective_density_of_conduction_states_at_300_K_per_cm3": 6.6e+20, "distance_to_the_next_conduction_band_of_its_spin_eV": 0.24, "hole_mass_mₑ": "over 50", "hole_masses_by_direction_mₑ": {"at 7° from [011]": "over 50", "at 3° from a": "over 50", "at 16° from [01−1]": "over 50"}, "hole_density_of_states_mass_mₑ": 22, "effective_density_of_valence_states_at_300_K_per_cm3": 2.7e+21, "distance_to_the_next_valence_band_of_its_spin_eV": 0.26}, "structure": {"cell": {"a": 4.452, "b": 6.416, "c": 7.983, "alpha": 90.32, "beta": 91.21, "gamma": 95.29}, "sites": [["Tl", "2i", 0.4905, 0.5133, 0.256], ["Ba", "1a", 0, 0, 0], ["W", "1b", 0, 0, 0.5], ["F", "2i", 0.0729, 0.8068, 0.302], ["F", "2i", 0.1059, 0.8239, 0.6904], ["F", "2i", 0.379, 0.1761, 0.5066], ["F", "2i", 0.5129, 0.237, 0.9953]], "relaxed_in": "r²SCAN+U (U = 3 eV on W)", "starting_structure": "a calculated one from the Alexandria database"}, "ground_state": {"method": "r²SCAN+U", "program": "dft", "energy_above_hull_meV_per_atom": 50, "magnetic_order": "antiferromagnetic"}, "notes_on_the_results": {"notes": ["Electrons: 10.9 mₑ at 29° from the normal to the bc plane, 20.2 at 13° from [1−11] and 52 at 4° from [011], with a harmonic mean of 18.7. Their density-of-states mass, with all bands and valleys, is 8.83 mₑ. At the edge's own wavevector, the next band of its spin lies 0.25 eV higher. Among the states within 0.1 eV of the edge, that vertical distance falls to about 0.24 eV.", "Holes: 57 mₑ at 7° from [011], 150 at 3° from a and 460 at 16° from [01−1], with a harmonic mean of 110. Their density-of-states mass, with all bands and valleys, is 22.4 mₑ. At the edge's own wavevector, the next band of its spin lies 0.30 eV lower. Among the states within 0.1 eV of the edge, that vertical distance falls to about 0.26 eV.", "The magnetic cell is twice as large as the crystal's primitive cell. That folds the bands, so the next band can be the same one, brought from another wavevector."], "on_the_method": {"known_error": "We have no test on magnets or on bands as narrow as its electrons' and holes', whose masses depend strongly on the functional and the U, and whose real carriers often hop as small polarons."}}, "run_times": {"this_property": ["r²SCAN+U single point with band energies, 6 runs (24 atoms, 100 k-points, spin-polarised): from 26 s (bands at 1 k-point) to 2.2 min (bands at 320 k-points) on 16 vCPUs (Intel Xeon), summing to 8.7 min.", "BoltzTraP2, band interpolation and Boltzmann transport (24 atoms, 8 bands, 184 irreducible k-points): 4 s on 4 vCPUs (Intel Xeon).", "Together these used 2.3 vCPU-hours."]}}